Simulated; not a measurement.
{"formula": "Cs2PdI2Cl4", "space_group": "I4/mmm", "property": "band gap", "method": {"name": "HSE06, without phonons or spin–orbit coupling, but for the values that name the coupling", "program": "dft", "known_error": "We have no test on such crystals, and in our tests on nine compounds of Pd, Pt or Ir without moments, none an oxide, fluoride or chloride, HSE06 missed the measured gap by 0.3 eV on average, either way."}, "notes": ["The change that spin–orbit coupling makes to the gap is from HSE06 made self-consistent with it.", "Coordinates of k are in the reciprocal axes of the conventional cell."], "structure": {"cell": {"a": 8.082, "c": 8.817}, "sites": [["Cs", "4d", 0, 0.5, 0.25], ["Pd", "2a", 0, 0, 0], ["I", "4e", 0, 0, 0.3391], ["Cl", "8h", 0.2026, 0.2026, 0]], "relaxed_in": "r²SCAN+rVV10", "starting_structure": "a measured one from the Crystallography Open Database"}, "values": {"band_gap_eV": 1.52, "gap_type": "indirect", "valence_top_at": "Γ", "conduction_bottom_at": "zone-boundary point k = (0, 0, 1)", "least_direct_gap_eV": 1.7, "least_direct_gap_at": "zone-boundary point k = (0.5, 0.5, 0)", "band_gap_with_spin_orbit_eV": 1.27, "least_direct_gap_with_spin_orbit_eV": 1.57}, "ground_state": {"method": "r²SCAN+rVV10", "program": "dft", "energy_above_hull_meV_per_atom": 0, "band_gap_eV": 0.89, "band_gap_with_spin_orbit_eV": 0.66, "magnetic_order": "none"}, "run_times": {"this_property": ["HSE06 single point with band energies (9 atoms, 75 k-points, bands at 4 k-points): 28 s on 16 vCPUs (AMD EPYC).", "HSE06 single point (9 atoms, 16 k-points): 9 s on 16 vCPUs (AMD EPYC).", "HSE06+SOC single point (9 atoms, 16 k-points): 37 s on 16 vCPUs (AMD EPYC).", "Together these used 20 vCPU-minutes."]}}